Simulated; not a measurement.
{"film": "amorphous In–Ga oxide (In:Ga = 1:2)", "defect": "one added H", "method": "Plane-wave PAW DFT in VASP 6.6.1, with the potentials In_d, Ga_d_GW, Zn, O and H, at 450 eV, in a periodic amorphous cell of about 72 metal atoms, made self-consistent at the one k-point (¼, ¼, ¼). Each run begins with a rough one in PBEsol, which in a charged cell gives a BRMIX warning, as it starts from neutral atoms. Every run is a single point at a structure that r²SCAN relaxed in our DFT code, in a cell that a learned potential had quenched. A defect's structure is a minimum from a search about one site. It needn't be the lowest there, nor its charge the stable one. The cell has one defect for about 100 O, and a uniform background cancels any charge. Its O are matched to the perfect film's by the least movement, which also names any vacant site, and a distance from the defect is from the nearest of that site and its H. r²SCAN and LAK are meta-GGAs, and HSE06 is a screened hybrid. A shift is a core electron's binding energy, as XPS sees it, less its element's mean in the perfect cell. An initial-state shift has no hole, and is that of the depth of r²SCAN's 1s level, for the metals too. A shift with the hole comes from the cost in total energy of taking an electron from one atom's O 1s, In 3d, Ga 2p or Zn 2p shell and out of the cell, while the valence electrons relax, without spin, and the atoms and the other core electrons are held. That cost less the 1s level's depth is set against its mean over eight O, or two atoms of that metal, drawn at random from the perfect cell, and the difference is added to the initial-state shift. A defect's cell is aligned with the perfect one on the levels of the half of the atoms that lie furthest from the defect. The atoms described are any hydroxyl's O, the nearest metal to any H on metal and, where electrons are trapped, the nearby metal or pair of metals whose spheres gain most s electrons in r²SCAN. Beside an H, those must also match the metals that hold the electrons in our DFT code. If that leaves no O or no metal, the most changed one is added, which is that within 4 Å whose 1s level the defect moves most, up or down. In, Ga and Zn count as bonded to O within 2.65, 2.35 and 2.5 Å, and to H within 2.45, 2.2 and 2.25, and H to O within 1.3.", "film's_making": "The film is modelled by 8 cubic, periodic and stoichiometric cells of 180 atoms, with no surface and no hydrogen of their own. A learned potential cooled each from a melt, at 10 K/ps from 1,900 to 700 K, at no pressure. r²SCAN relaxed the cells to zero pressure, though a cube keeps a shear stress of about 1 GPa, and aged them: it put a vacancy (neutral, and +2) or a proton at each O, or a hydride beside each metal atom, relaxed, undid that and relaxed again, and kept any form that was over 0.04 eV lower with no O–O or metal–metal bond. A wider search can still find lower ones. A sputtered or ALD film isn't made so, and its structure may differ.", "known_errors": "An initial-state shift can have the wrong sign beside a defect: in our first 450 or so defects, r²SCAN's hole added 0.4 to 1.0 eV at a hydroxyl, and took 0.3 to 1.0 eV from a metal with trapped electrons, 0.2 ± 0.1 from a hydride's metal and 0.1 ± 0.2 from an O beside a vacancy. Beside a charged defect that was alone, with no free carriers, the shifts would be roughly 0.2 eV higher for each positive charge and lower for each negative one, which can be 100% of them, and that isn't added. The few drawn atoms leave the zero of the shifts with a hole unsure by about 0.04 eV, or 8% of a shift of 0.5 eV. In five defects' cells, a cutoff of 600 eV or four k-points moved r²SCAN's shifts by at most 0.01 eV, or 2% of their mean size. Between gases, such shifts were within about 5% of those of PySCF with all electrons, though each metal had only two or three gases. No larger cell was tried, and no second code has repeated a film.", "lab_check": "Against hydroxyls' measured O 1s shifts in eight crystalline hydroxides and oxyhydroxides, r²SCAN's were 14% (0.16 eV) off on average, mostly too small, which passes our bar of 25%. LAK's and HSE06's were 12% off. In amorphous InGaZnO₄, ZnGa₂O₄ and ZnAl₂O₄, seven separations of O 1s from a metal's line, less the same in that metal's own oxide, were 92% (0.23 eV) off in r²SCAN, which misses that bar, though the sources themselves scatter by 0.1 to 0.3 eV. The shifts of metal–metal bonds in GaSe and InSe had the right sign and were 33% too small, but are too few for a test. No shift at a vacancy or a hydride was checked.", "series": "XPS shifts: added H atoms in amorphous In–Ga oxide (In:Ga = 1:2)", "cell": {"name": "cell 8, site 72", "atoms_with_no_defect": "In24 Ga48 O108", "side_Å": 13.18, "film's_density_g/cm³": 5.82}, "charge": "−1", "hydrogen_is": "H on metal", "atoms_within_4_Å_of_the_defect_or_described_below,_by_their_numbers_in_this_cell,_xyz_in_Å": "H 180: 0.00 0.00 0.00; Ga 69: -1.52 0.56 -0.33; Ga 60: 0.72 0.24 1.71; O 160: -1.17 0.67 1.98; O 72: -1.06 0.45 -2.24; O 124: 2.23 -0.73 1.08; O 114: 1.31 2.01 1.10; O 164: -2.42 -1.19 0.17; O 166: -1.04 2.59 -0.58; O 132: -0.10 -2.98 0.10; O 176: 0.94 -1.59 -2.46; O 154: 0.26 -1.59 2.63; In 22: -2.05 -1.24 2.34; O 119: 2.92 0.52 -1.58; Ga 54: -0.12 3.25 1.06; Ga 42: -0.85 -1.13 -3.13; O 121: -3.27 1.30 -0.26; In 23: 1.71 -2.75 1.40; Ga 32: 0.78 -3.16 -1.49; Ga 61: 3.58 0.01 0.13; In 5: -0.63 2.46 -2.66; O 92: 1.01 0.91 3.50; Ga 40: -2.58 -2.74 -0.81; O 168: -1.26 -2.84 -2.32; Ga 53: 2.58 -0.82 -2.84", "about_this_form": ["This form came from a search for H on metal, which usually isn't the lowest at this charge: in r²SCAN a hydroxyl beside a metal–metal bond is often lower."], "atoms": [{"line": "O 1s of atom 160", "is": "the most changed O within 4 Å", "neighbours_(and_how_many_O_each_metal_has)": "Ga at 1.95 Å (5 O), Ga at 1.99 Å (6 O), In at 2.13 Å (6 O), Ga at 2.34 Å (5 O)", "from_the_defect_Å": 2.4, "in_the_perfect_film": "Ga at 1.87 Å (5 O), Ga at 1.90 Å (5 O), In at 2.17 Å (6 O)", "moved_from_there_Å": 0.64, "initial-state_shift_in_r²SCAN_eV": -0.6, "of_which_the_change_from_the_perfect_film_eV": -0.67, "shift_with_the_hole_eV": {"r²SCAN": -0.89, "LAK": -0.93, "HSE06": -0.93}}, {"line": "Ga 2p of atom 69", "is": "the nearest metal to an H on metal", "neighbours": "O at 1.91, 1.97, 2.04, 2.09 and 2.34 Å; H at 1.65 Å; nearest metal Ga at 3.04 Å", "from_the_defect_Å": 1.65, "in_the_perfect_film": "O at 1.86, 1.89, 1.90, 2.02 and 2.09 Å; nearest metal Ga at 3.04 Å", "moved_from_there_Å": 0.21, "initial-state_shift_in_r²SCAN_eV": -0.1, "of_which_the_change_from_the_perfect_film_eV": -0.02, "shift_with_the_hole_eV": {"r²SCAN": -0.33, "LAK": -0.25, "HSE06": -0.34}}], "other_atoms_within_4_Å": {"columns": "the atom (and its neighbours), its distance from the defect in Å, its initial-state shift in r²SCAN, and the change in that from the perfect film, in eV", "rows": ["Ga 60 (5 O and 1 H, was 5 O) 1.87 -0.44 -0.18", "O 72 (InGa2) 2.52 -0.27 -0.38", "O 124 (InGa2) 2.59 -0.18 -0.30", "O 114 (InGa2) 2.64 -0.40 -0.20", "O 164 (InGa2) 2.71 -0.19 -0.04", "O 166 (In2Ga2) 2.85 -0.18 -0.09", "O 132 (InGa2) 2.98 -0.56 -0.07", "O 176 (Ga3) 3.08 0.06 0.02", "O 154 (In2Ga2) 3.09 -0.56 -0.20", "In 22 (6 O) 3.35 0.27 -0.30", "O 119 (Ga3) 3.36 0.82 -0.01", "Ga 54 (5 O) 3.42 -0.19 -0.14", "Ga 42 (5 O) 3.44 0.10 -0.12", "O 121 (InGa2) 3.53 -0.39 -0.07", "In 23 (6 O) 3.53 -0.54 -0.05", "Ga 32 (5 O) 3.58 0.14 0.01", "Ga 61 (4 O) 3.58 0.18 -0.08", "In 5 (5 O) 3.68 0.31 -0.10", "O 92 (InGa2) 3.75 -0.60 -0.46", "Ga 40 (4 O) 3.85 -0.07 0.01", "O 168 (Ga4) 3.88 0.91 -0.01", "Ga 53 (4 O) 3.92 0.37 0.02"]}, "initial-state_shifts_in_r²SCAN_of_the_cell's_108_O": {"mean_change_from_the_perfect_film_of_the_13_within_4_Å_eV": -0.19, "greatest_eV": {"here": 1.01, "at_the_same_sites_in_the_perfect_film": 0.97}, "number_over_+0.8_eV": {"here": 3, "at_the_same_sites_in_the_perfect_film": 3}}, "rough_addition_to_the_shifts_beside_the_defect_if_it_were_alone,_with_no_background_or_free_carriers,_as_a_point_charge_in_the_film's_calculated_static_permittivity_eV": -0.2, "mean_seconds_for_one_hole_on_16_vCPUs,_with_the_last_two_starting_from_r²SCAN's_orbitals": {"the start in PBEsol": 277, "r²SCAN": 414, "LAK": 546, "HSE06": 2762}, "run_times": ["r²SCAN ground state, with core levels and field gradients, in VASP, 2 runs (180 to 181 atoms): 615 to 852 s each on 16 vCPUs (AMD EPYC).", "single points with a core hole in r²SCAN, then LAK, then HSE06, in VASP, 2 runs (181 atoms): 3,183 to 4,816 s each on 16 vCPUs (AMD EPYC, Intel Xeon).", "LAK ground state, with core levels and field gradients, in VASP (181 atoms): 950 s on 16 vCPUs (AMD EPYC).", "HSE06 ground state, with core levels and field gradients, in VASP (181 atoms): 3,257 s on 16 vCPUs (Intel Xeon)."]}